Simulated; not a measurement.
{"formula": "C18H12Cl2N2O4", "space_group": "P-1", "property": "refractive index and optical absorption", "method": {"name": "r²SCAN+rVV10 by independent particles, moved to HSE06's gap, without excitons, local fields, phonons or spin–orbit coupling", "program": "dft", "known_error": "In our tests on three crystals of molecules or rare-gas atoms the refractive index was 6 to 9% too high, partly because their relaxed cells are denser than the measured ones."}, "notes": ["Local fields, which are strong in a molecule or a molecular ion, would lower the index most along its bonds, and can halve the birefringence, though they hardly changed a carbonate's.", "The onsets rest on HSE06's gap, which is too narrow in such crystals, and leave out excitons, which lower a real edge and so take back much of that error, or reverse it. In our two tests, that gap lay 0.3 and 0.4 eV above the measured edge of absorption.", "Coordinates of k are in the reciprocal axes of the conventional cell."], "caution": "Some of these results are doubtful; see the notes after them.", "structure": {"cell": {"a": 3.741, "b": 9.692, "c": 11.175, "alpha": 111.87, "beta": 92.17, "gamma": 97.51}, "sites": [["C", "2i", 0.0098, 0.0361, 0.0645], ["C", "2i", 0.1718, 0.1919, 0.1303], ["C", "2i", 0.2673, 0.399, 0.3314], ["C", "2i", 0.2652, 0.8605, 0.4875], ["C", "2i", 0.3227, 0.8953, 0.3777], ["C", "2i", 0.377, 0.278, 0.0736], ["C", "2i", 0.4567, 0.9746, 0.6182], ["C", "2i", 0.4747, 0.5747, 0.8516], ["C", "2i", 0.4745, 0.4877, 0.2797], ["H", "2i", 0.0473, 0.8063, 0.7022], ["H", "2i", 0.0983, 0.0191, 0.8734], ["H", "2i", 0.207, 0.4358, 0.4313], ["H", "2i", 0.3125, 0.5074, 0.8944], ["H", "2i", 0.4245, 0.2278, 0.9724], ["H", "2i", 0.4022, 0.3987, 0.6595], ["O", "2i", 0.0746, 0.7466, 0.4898], ["O", "2i", 0.4011, 0.9417, 0.7146], ["N", "2i", 0.1235, 0.2572, 0.2573], ["Cl", "2i", 0.1137, 0.7695, 0.2273]], "relaxed_in": "r²SCAN+rVV10", "starting_structure": "a measured one from the Crystallography Open Database"}, "values": {"refractive_index_at_long_wavelengths": 2.02, "electronic_permittivity": 4.06, "refractive_index_at_589_nm": 2.18, "refractive_index_at_589_nm_by_polarisation": {"at 27° from a": 1.66, "at 14° from c": 2.28, "at 38° from b": 2.51}, "birefringence_at_long_wavelengths": 0.677, "birefringence_at_589_nm": 0.847, "abbe_number": null, "onset_of_direct_absorption_at_1_per_μm_eV": 1.93, "onset_above_band_gap_eV": 0.22, "onset_of_direct_absorption_at_10_per_μm_eV": 2.77, "direct_absorption_at_589_nm_per_μm": 0, "efficiency_of_an_ideal_solar_cell_0.5_μm_thick_by_direct_absorption_percent": 11.7}, "ground_state": {"method": "r²SCAN+rVV10", "program": "dft", "energy_above_hull_meV_per_atom": 308, "magnetic_order": "none"}, "notes_on_the_results": {"notes": ["Every transition is moved up by 0.72 eV, which makes the least direct gap 1.82 eV, as in HSE06. The band gap in HSE06 is 1.71 eV, and without phonons nothing is absorbed between the two.", "The transition across r²SCAN+rVV10's least direct gap, at a point near k = (0.47, −0.57, 0.37), is forbidden or nearly so: its Kane energy 2|p|²/m is under 0.01 eV. The first transition at that point whose mean Kane energy is 1 eV or more lies 1.87 eV higher.", "Some polarisation reaches 1 per μm at 1.91 eV, but from 2.02 to 2.44 eV none does, and only at 2.63 eV do they all. The first polarisation lies nearly perpendicular to the ac plane and the last at 15° from b, 45° apart. In between, the strongest absorption falls back to 0.00 per μm, at 2.16 eV.", "Up to 9 eV, the mean ε₂, smoothed by 0.1 eV, has 5 peaks, of which the lowest in energy and the most prominent are 1.2 at 2.8 eV, 7.5 at 3.5 eV, 3.5 at 6.0 eV and 3.6 at 6.6 eV.", "The mean index rises by 0.2197 from 656 to 486 nm, for an Abbe number of 5.4, which doesn't count, since the crystal absorbs at or near those wavelengths.", "Sunlight (AM1.5G) offers 22.3 mA/cm² above the band gap of 1.71 eV, of which a film 500 nm thick on a mirror, with no reflection at its front, absorbs 9.2 by direct transitions. With only the radiative loss of a perfect absorber with that gap, a film's efficiency would be 11.7%.", "A weaker band lies below the main absorption, and the onset at 1 per μm may be either's.", "The remaining notes are on the crystal's structure and ground state.", "Its volume ends 6% smaller than in the measured structure from which it began. The calculation leaves out thermal and zero-point expansion.", "In our tests on crystals of molecules, so narrow a gap in r²SCAN+rVV10 was typically 25 to 40% narrower than HSE06's, which may itself be too narrow."]}, "run_times": {"this_property": ["HSE06 single point with band energies (38 atoms, 48 k-points, bands at 6 k-points): 21 s on 32 vCPUs (AMD EPYC).", "r²SCAN+rVV10 single point with independent-particle optics (38 atoms, 108 k-points, 157 bands, k·p interpolation between the k-points): 40 s on 16 vCPUs (Intel Xeon).", "r²SCAN+rVV10 single point with independent-particle optics (38 atoms, 108 k-points, 1 k-point for the optics, 46 empty bands): 23 s on 16 vCPUs (AMD EPYC).", "Together these used 28 vCPU-minutes."]}}